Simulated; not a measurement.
{"formula": "CsCdAuS2", "space_group": "Cmme", "property": "an insulator's quasiparticle gap, as photoemission measures it", "method": {"name": "G₀W₀, starting from the crystal as relaxed in r²SCAN+rVV10", "program": "dft", "settings": {"start": "HSE06"}, "as_run": ["G₀W₀ from HSE06, by the DFT code, on the structure that r²SCAN+rVV10 relaxed in the DFT code, with the screening's full dependence on frequency and without spin–orbit coupling or phonons."], "by_quantity": ["band gap, least direct gap: G₀W₀ from HSE06"], "in_general": "One step of many-body perturbation theory corrects a starting functional's band edges for screened exchange and correlation. Excitons, phonons and spin–orbit coupling, which usually lower absorption edges, are left out. Started from r²SCAN it averaged 0.1 eV above 24 simple solids' measured gaps, and started from HSE06 0.3, scattering by 0.2. From r²SCAN, shallow filled d levels left gaps too narrow, by 1.4 eV in CuCl and 0.5 in ZnO, probably partly because our basis is incomplete. The DFT code calculates the quasiparticle levels. Our own scripts extrapolate them in plane waves and k-points, interpolate the corrections onto the crystal's denser bands, and for heavy atoms may estimate spin–orbit coupling from its effect in r²SCAN."}, "notes": ["G₀W₀ from HSE06, by the DFT code, on the structure that r²SCAN+rVV10 relaxed in the DFT code, with the screening's full dependence on frequency and without spin–orbit coupling or phonons."], "caution": "Some of these results are doubtful; see the notes after them.", "structure": {"cell": {"a": 6.532, "b": 13.949, "c": 6.056}, "sites": [["Cs", "4g", 0, 0.25, 0.2713], ["Cd", "4a", 0.25, 0, 0], ["Au", "4d", 0, 0, 0.5], ["S", "8m", 0, 0.1103, 0.7869]], "relaxed_in": "r²SCAN+rVV10", "starting_structure": "a measured one from the Crystallography Open Database"}, "values": {"band_gap_by_G₀W₀_from_HSE06_in_eV": 3.81, "least_direct_gap_by_G₀W₀_from_HSE06_in_eV": 4.1, "excess_of_the_least_direct_gap_over_the_band_gap_by_G₀W₀_from_HSE06_in_eV": 0.28}, "notes_on_the_results": {"notes": ["Band gap by G₀W₀: 3.81 eV, indirect, from the zone-boundary point k = (0, 0, 0.5) to a point near k = (0, 0, 0.11). The least direct gap is 4.10 eV, at a point near k = (0, 0, 0.13). Here k is in the reciprocal axes of the conventional cell.", "In HSE06, G₀W₀'s two edge states lie 3.10 eV apart. With bare exact exchange in place of HSE06's exchange and correlation they would lie 8.8 eV apart, so screening takes back 5.0 eV. The quasiparticles' weights Z are 0.80 at the top and 0.83 at the bottom.", "Convergence: 24 k-points, with the screening and the empty bands cut off at 100 eV, give an unconverged 3.47 eV. Extrapolating the mesh, from 8 and 24 points, changes that by −0.01 eV. Extrapolating the basis, by runs with harder PAW files and cutoffs of up to 260 eV on a coarser mesh, from r²SCAN, and by a remainder that is fitted to higher cutoffs in small cells, changes it by +0.35 eV. An edge lies between the mesh's points, where the correction is interpolated. The numerical error is about ±0.07 eV, mostly from the basis."], "on_the_method": {"caveats": ["An edge lies between the mesh's points, where the correction is interpolated. The numerical error is about ±0.07 eV, mostly from the basis."], "uncertainty_of_the_calculation": {"band gap": "0.07 eV"}}}, "run_times": {"this_calculation": ["G₀W₀@HSE06 quasiparticle energies with their ground state (10 atoms, 8 k-points, 686 bands, 100 eV screening cutoff): 2.2 min on 4 vCPUs (Intel Xeon).", "G₀W₀@HSE06 quasiparticle energies with their ground state (10 atoms, 24 k-points, 686 bands, 100 eV screening cutoff): 33 s on 16 vCPUs (AMD EPYC).", "G₀W₀@r²SCAN quasiparticle energies with their ground state, 2 runs (10 atoms, 6 k-points): 27 s (686 bands, 100 eV screening cutoff) and 72 s (734 bands, 105 eV screening cutoff) on 4 vCPUs (Intel Xeon).", "G₀W₀@r²SCAN quasiparticle energies with their ground state (10 atoms, 6 k-points, 1,388 bands, 165 eV screening cutoff): 26 s on 16 vCPUs (AMD EPYC).", "G₀W₀@r²SCAN quasiparticle energies with their ground state (10 atoms, 6 k-points, 2,686 bands, 260 eV screening cutoff): 43 s on 60 vCPUs (AMD EPYC).", "r²SCAN+rVV10 single point with band energies (10 atoms, 36 k-points, bands at 7 k-points): 12 s on 4 vCPUs (Intel Xeon).", "r²SCAN single point, 2 runs (10 atoms): 12 s (36 k-points) and 30 s (144 k-points) on 4 vCPUs (Intel Xeon).", "r²SCAN single point with band energies, 4 runs (10 atoms, 36 k-points): from 7 s (bands at 1 k-point) to 35 s (bands at 64 k-points) on 4 vCPUs (Intel Xeon), summing to 73 s.", "r²SCAN+SOC single point with band energies (10 atoms, 36 k-points, with a search for the band edges over many further k-points): 11 s on 16 vCPUs (AMD EPYC).", "Together these used 86 vCPU-minutes."]}}